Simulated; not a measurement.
{"formula": "PbGa2Br8", "space_group": "C2/m", "property": "relaxed structure and formation energy", "method": {"name": "r²SCAN+rVV10", "program": "dft", "known_error": "On crystals of molecules or chains in our tests, it missed measured formation enthalpies by 0.07 eV per atom and volumes by 3% on average. Its competing phases and elements may have used any of our builds. Put on one zero, their energies agreed within 0.13 meV per atom in nine of ten, but about one magnetic run in fifty ended in another state."}, "notes": ["The values with spin–orbit coupling rest on a further run, with no atom moved. All the others leave it out. In our tests on four compounds of Pb, formation energies lay 0.12 eV per atom below measured enthalpies on average without the coupling, and 0.03 below with it.", "The hull is built from a list of measured and predicted phases of these elements, in the same method. Most of those were relaxed by a learned potential and then loosely by DFT, which in a few left the potential's cell as it was.", "Without spin–orbit coupling, which lowers free atoms of Tl, Pb, Bi and Po, the cohesive energy is too high.", "A label such as Br1 counts that element's sites, in the structure's order.", "The formation energy is relative to fcc Pb, α-Ga and solid Br₂.", "Without spin–orbit coupling, the gap in r²SCAN+rVV10 of a halide of Tl or Pb is typically about 10% too narrow.", "With spin–orbit coupling a gap in r²SCAN+rVV10 is usually too narrow, so it needn't be nearer the real one than the gap without."], "caution": "Some of these results are doubtful; see the notes after them.", "structure": {"cell": {"a": 14.122, "b": 8.022, "c": 6.66, "beta": 96.64}, "sites": [["Pb", "2a", 0, 0, 0], ["Ga", "4i", 0.1854, 0, 0.6333], ["Br", "4i", 0.1849, 0, 0.2791], ["Br", "4i", 0.3413, 0, 0.7748], ["Br", "8j", 0.0983, 0.2331, 0.73]], "relaxed_in": "r²SCAN+rVV10", "before_relaxation": {"source": "a calculated one from the Open Quantum Materials Database", "space_group": "C2/m", "cell": {"a": 13.328, "b": 10.296, "c": 6.754, "beta": 99.4}, "sites": [["Pb", "2a", 0, 0, 0], ["Ga", "4i", 0.2064, 0, 0.6619], ["Br", "4i", 0.1991, 0, 0.3046], ["Br", "4i", 0.3756, 0, 0.804], ["Br", "8j", 0.1139, 0.1839, 0.7554]]}}, "values": {"formation_energy_eV_per_atom": -0.95, "energy_above_hull_meV_per_atom": 21, "cohesive_energy_eV_per_atom": 2.86, "band_gap_eV": 3.48, "gap_is_direct": false, "least_direct_gap_eV": 3.62, "density_g_per_cm3": 4.37, "volume_Å3_per_atom": 34.06, "magnetic_order": "none", "formation_energy_with_spin_orbit_eV_per_atom": -0.922, "band_gap_with_spin_orbit_eV": 3.12, "least_direct_gap_with_spin_orbit_eV": 3.28, "dimensions_of_bonding": 1, "is_polar": false, "nearest_neighbours_Å": {"Ga–Br": 2.29, "Pb–Br": 3.03}, "neighbours": {"Pb": "6 Br (2 at 3.03 and 4 at 3.04 Å) [PbBr₆ octahedron, angles 76 to 104°]", "Ga": "4 Br (1 at 2.29, 1 at 2.36 and 2 at 2.37 Å) [GaBr₄ tetrahedron, angles 104 to 113°]", "Br1": "1 Ga at 2.36 Å and 1 Pb at 3.03 Å (Ga–Br–Pb 121°)", "Br2": "1 Ga at 2.29 Å", "Br3": "1 Ga at 2.37 Å and 1 Pb at 3.04 Å (Ga–Br–Pb 88°)"}, "shortest_distances_of_other_pairs_Å": {"Pb–Ga": 3.78}, "lowest_mixture_of_other_formulas": [{"formula": "GaBr3", "space_group": "P2_1/c", "share_of_atoms": 0.727, "formation_energy_eV_per_atom": -0.912, "structure_is_from": "the Materials Project"}, {"formula": "PbBr2", "space_group": "Pnma", "share_of_atoms": 0.273, "formation_energy_eV_per_atom": -1.055, "structure_is_from": "the Materials Project"}], "energy_above_that_mixture_meV_per_atom": 1}, "notes_on_the_results": {"notes": ["DFT reaches this structure both by itself and after a learned potential has taken the relaxation's first steps. No distortion of lower symmetry was looked for, except any that an order of spins or orbitals brings, so the crystal may be unstable against one.", "The crystal's relaxation moved far from the starting structure.", "Through its 6 Br, Pb shares edges with 2 Ga, and corners with 2 Ga. Through its 4 Br, Ga shares an edge with 1 Pb, and a corner with 1 Pb.", "The strongest bonds, judged by their lengths, form chains, and the shortest contact between those is Br–Br at 3.74 Å.", "The crystal lies 21 meV per atom above another structure of this formula, one from Alexandria in space group C2/c. That structure has a formation energy of −0.970 eV per atom and 32.7 Å³ per atom, and is listed with 22 atoms in its primitive cell. On its own mesh of k-points, that structure's gap is 3.7 eV in r²SCAN+rVV10.", "No moments survive from a start with parallel spins.", "The band gap is indirect, from a point near k = (0.73, 0.07, −0.18) to a point near k = (0, 0, 0.22). The least direct gap lies at a point near k = (0.03, 0, 0.14). Here k is in the reciprocal axes of the conventional cell."]}, "run_times": {"relaxation_and_ground_state": ["The learned potential PET-MAD, first guess at the structure, which DFT may not use (11 atoms): 16 s on 4 vCPUs (AMD EPYC).", "r²SCAN+rVV10 single point, 3 runs (11 atoms, 24 k-points): from 9 s to 18 s (spin-polarised) on 4 vCPUs (Intel Xeon), summing to 44 s.", "r²SCAN+rVV10 relaxation, 6 runs (11 atoms): from 6 s (24 k-points, 2 steps) to 16 s (30 k-points, 12 steps) on 16 vCPUs, summing to 54 s.", "r²SCAN+rVV10 single point with band energies, 2 runs (11 atoms, 30 k-points): 7 s (bands at 38 k-points) and 14 s (bands at 78 k-points) on 16 vCPUs (Intel Xeon).", "r²SCAN+rVV10 single point with band energies (11 atoms, 30 k-points, bands at 15 k-points): 11 s on 4 vCPUs (Intel Xeon).", "r²SCAN+rVV10+SOC single point with band energies, 2 runs (11 atoms, 24 k-points): 10 s (bands at 12 k-points) and 17 s (with a search for the band edges over many further k-points) on 16 vCPUs (Intel Xeon).", "Together these used 32 vCPU-minutes."]}}